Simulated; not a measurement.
{"formula": "Ba2Pt4CuSb3", "space_group": "P-4m2", "property": "relaxed structure and formation energy", "method": {"name": "r²SCAN", "program": "our DFT code", "known_error": "On compounds other than oxides and halides in our tests, it missed measured formation enthalpies by 0.06 eV per atom and volumes by 1.6% on average. Its competing phases and elements may have used any of our builds. Put on one zero, their energies agreed within 0.13 meV per atom in nine of ten, but about one magnetic run in fifty ended in another state."}, "notes": ["A learned potential took the relaxation's first steps, and DFT finished it. No distortion of lower symmetry was looked for, except any that an order of spins or orbitals brings, so the crystal may be unstable against one.", "The values with spin–orbit coupling rest on a further run, with no atom moved. All the others leave it out. In our tests on six compounds, our DFT code and VASP differed by 0.01 eV per atom on average in the coupling's effect on the formation energy.", "The hull is built from a list of measured and predicted phases of these elements, in the same method. Most of those were relaxed by a learned potential and then loosely by DFT, which in a few left the potential's cell as it was.", "In our tests the cohesive energies of 22 transition metals missed by 0.4 eV per atom on average, and a compound carries its elements' errors in proportion.", "The states at the Fermi level are averaged over about 0.1 eV.", "A label such as Pt1 counts that element's sites, in the structure's order.", "The formation energy is relative to bcc Ba, fcc Pt, fcc Cu and rhombohedral Sb.", "Our list of phases has no other structure of this formula, so none was compared."], "structure": {"cell": {"a": 4.69, "c": 10.516}, "sites": [["Ba", "2g", 0, 0.5, 0.2563], ["Pt", "1a", 0, 0, 0], ["Pt", "1b", 0.5, 0.5, 0], ["Pt", "2g", 0, 0.5, 0.6163], ["Cu", "1c", 0.5, 0.5, 0.5], ["Sb", "1d", 0, 0, 0.5], ["Sb", "2g", 0, 0.5, 0.8721]], "relaxed_in": "r²SCAN", "before_relaxation": {"source": "a calculated one from the Alexandria database", "space_group": "P-4m2", "cell": {"a": 4.73, "c": 10.592}, "sites": [["Ba", "2g", 0, 0.5, 0.2563], ["Pt", "1a", 0, 0, 0], ["Pt", "1b", 0.5, 0.5, 0], ["Pt", "2g", 0, 0.5, 0.6169], ["Cu", "1c", 0.5, 0.5, 0.5], ["Sb", "1d", 0, 0, 0.5], ["Sb", "2g", 0, 0.5, 0.872]]}}, "values": {"formation_energy_eV_per_atom": -0.797, "energy_above_hull_meV_per_atom": 26, "cohesive_energy_eV_per_atom": 4.63, "band_gap_eV": 0.0, "states_at_fermi_level_per_eV_per_atom": 0.42, "unenhanced_sommerfeld_coefficient_mJ_per_K2_per_mol_of_atoms": 1.0, "density_g_per_cm3": 10.65, "volume_Å3_per_atom": 23.14, "magnetic_order": "none", "formation_energy_with_spin_orbit_eV_per_atom": -0.766, "band_gap_with_spin_orbit_eV": 0.0, "states_at_fermi_level_with_spin_orbit_per_eV_per_atom": 0.43, "dimensions_of_bonding": 3, "is_polar": false, "nearest_neighbours_Å": {"Pt–Cu": 2.64, "Pt–Sb": 2.64, "Ba–Cu": 3.47}, "neighbours": {"Ba": "2 Cu at 3.47 Å, 6 Sb (2 at 3.47 and 4 at 3.58 Å) and 9 Pt (4 at 3.57, 4 at 3.58 and 1 at 3.79 Å) [1 more Sb at 4.04 Å]", "Pt1 and Pt2": "4 Sb at 2.70 Å, 4 Pt at 3.32 Å and 4 Ba at 3.57 Å", "Pt3": "2 Cu at 2.64 Å, 3 Sb (2 at 2.64 and 1 at 2.69 Å) and 5 Ba (4 at 3.58 and 1 at 3.79 Å)", "Cu": "4 Pt at 2.64 Å, 4 Sb at 3.32 Å and 4 Ba at 3.47 Å", "Sb1": "4 Pt at 2.64 Å, 4 Cu at 3.32 Å and 4 Ba at 3.47 Å", "Sb2": "5 Pt (1 at 2.69 and 4 at 2.70 Å) and 4 Ba at 3.58 Å [1 more Ba at 4.04 Å]"}, "lowest_mixture_of_other_formulas": [{"formula": "BaPt2Sb2", "space_group": "C2/m", "share_of_atoms": 0.643, "formation_energy_eV_per_atom": -0.897, "structure_is_from": "our own calculations"}, {"formula": "BaPt3Cu2", "space_group": "P6/mmm", "share_of_atoms": 0.171, "formation_energy_eV_per_atom": -0.564, "structure_is_from": "Alexandria"}, {"formula": "BaPtSb", "space_group": "P-6m2", "share_of_atoms": 0.129, "formation_energy_eV_per_atom": -1.094, "structure_is_from": "the Materials Project"}, {"formula": "PtCu3", "space_group": "Pm-3m", "share_of_atoms": 0.057, "formation_energy_eV_per_atom": -0.158, "structure_is_from": "the Materials Project"}], "energy_above_that_mixture_meV_per_atom": 26}, "notes_on_the_results": {"notes": ["No lower state came from starting with parallel or opposed spins."]}, "run_times": {"relaxation_and_ground_state": ["The learned potential PET-MAD, first guess at the structure, which DFT may not use (10 atoms): 13 s on 4 vCPUs (Intel Xeon).", "Our DFT code, r²SCAN single point, 7 runs (10 atoms): from 12 s (144 k-points, light settings) to 27 s (384 k-points) on 4 vCPUs (AMD EPYC), summing to 2.4 min.", "Our DFT code, r²SCAN single point, 3 runs (20 atoms, 72 k-points, spin-polarised, light settings): 19 to 35 s each on 16 vCPUs (AMD EPYC), summing to 89 s.", "Our DFT code, r²SCAN relaxation (10 atoms, 192 k-points, 5 steps): 13 s on 16 vCPUs (AMD EPYC).", "Our DFT code, r²SCAN single point with band energies (10 atoms, 196 k-points, bands at 121 k-points): 24 s on 16 vCPUs (AMD EPYC).", "Our DFT code, r²SCAN single point with density of states (10 atoms, 72 k-points, 576-point k-mesh for the density of states): 27 s on 4 vCPUs (AMD EPYC).", "Our DFT code, r²SCAN+SOC single point with density of states (10 atoms, 72 k-points, 576-point k-mesh for the density of states): 35 s on 16 vCPUs (AMD EPYC).", "Together these used 55 vCPU-minutes."]}}